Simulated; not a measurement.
{"formula": "ScSi3", "space_group": "Cmcm", "property": "orbital make-up of the electronic states", "method": {"name": "r²SCAN, with Löwdin's projections of the states", "program": "our DFT code", "known_error": "In our tests on 61 crystals, our DFT code and VASP agreed within 0.05 eV on a centre and 1 point on a share nine times in ten, but another choice of orbitals often changes a share by 10 to 60% of itself, and typically moves a centre by 0.1 eV, or by 0.3 for an early metal's d and 0.7 for a metal's p."}, "notes": ["Our DFT code projects the states on free atoms' orbitals, made orthogonal by Löwdin's method, and our own script averages over energy, so counts and shares are approximate.", "A shell's centre is the mean energy of the middle 80% of its filled states, over all its element's atoms, and its marks are the means around their 10% and 90% points. Its count includes its share of the bonds, so a formally empty shell has one too.", "Energies are from the Fermi level, and states are counted down to −17 eV. A shell may have gaps between its marks, so its centre is a mean and needn't be a level. Weight in a distant band can pull a mark far out, and the centre too.", "Densities of states are of both spins, and are converged to about 5%, except beside narrow peaks and in dips. Those at the Fermi level are averaged over about 0.1 eV, so beside a steep edge they take in its tail.", "The rest of the states lies in shells that aren't named, such as most elements' outer s, or in no orbital, as between the atoms. Most metals' empty p shells aren't projected on, so their neighbours' counts and shares take in part of that weight.", "The d shell of Sc is wide enough to take in part of the neighbours' states, so its weight in the filled states and at the Fermi level can be too high."], "values": {"filled_shells": {"Sc 3d": {"electrons_per_atom": 2.1, "centre_eV": -2.22, "lower_mark_eV": -6.7, "upper_mark_eV": -0.4}, "Si 3p": {"electrons_per_atom": 2.8, "centre_eV": -3.58, "lower_mark_eV": -8.6, "upper_mark_eV": -0.9}}, "states_at_the_fermi_level_per_eV_per_atom": 0.3, "mean_states_per_eV_per_atom_in_ranges_from_the_fermi_level": {"−1.5 to 0 eV": 0.45, "−0.3 to 0 eV": 0.34, "0 to 0.3 eV": 0.29, "0 to 1.5 eV": 0.25}, "shares_at_the_fermi_level_percent": {"Si 3p": 54, "Sc 3d": 37, "the rest": 10}, "states_at_the_fermi_level_per_eV_per_atom_of_its_element": {"Sc 3d": 0.44, "Si 3p": 0.21}}, "structure": {"cell": {"a": 3.724, "b": 19.437, "c": 3.686}, "sites": [["Sc", "4c", 0, 0.0816, 0.25], ["Si", "4c", 0, 0.4623, 0.25], ["Si", "4c", 0, 0.6886, 0.25], ["Si", "4c", 0, 0.8107, 0.25]], "relaxed_in": "r²SCAN", "starting_structure": "a calculated one from the Alexandria database"}, "ground_state": {"method": "r²SCAN", "program": "our DFT code", "energy_above_hull_meV_per_atom": 113, "magnetic_order": "none"}, "notes_on_the_results": {"notes": ["Within 1.5 eV of the Fermi level the density of states, per eV and atom and averaged over about 0.1 eV, is highest (0.54) at −1.15 eV. Within 1.5 eV of the Fermi level it is lowest (0.13) at +0.85 eV."]}, "run_times": {"this_property": ["Our DFT code, r²SCAN single point with density of states (8 atoms, 10×10×10 k-mesh, 18×18×18 k-mesh for the density of states): 23 s on 16 vCPUs (AMD EPYC)."]}}